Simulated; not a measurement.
{"formula": "FeAl3Si2", "space_group": "I4cm", "property": "band gap", "method": {"name": "HSE06, without phonons or spin–orbit coupling", "program": "dft", "known_error": "In our tests HSE06 closed several narrow gaps, of up to 0.3 eV, and an optical one of 0.75 eV. A zero can also be false where the real crystal has a lower symmetry."}, "notes": ["The remaining notes are on the crystal's structure and ground state.", "r²SCAN puts the magnetic metals Cr, Fe and Co too low in energy beside many of their compounds, so one that has been made can seem unstable, most of all where that element is among its competing phases."], "caution": "The crystal's structure or ground state is in some doubt; see the notes after the results.", "values": {"band_gap_eV": 0.0}, "structure": {"cell": {"a": 6.017, "c": 9.469}, "sites": [["Fe", "4a", 0, 0, 0], ["Al", "4a", 0, 0, 0.2431], ["Al", "8c", 0.1622, 0.6622, 0.3911], ["Si", "8c", 0.1463, 0.6463, 0.0992]], "relaxed_in": "r²SCAN", "starting_structure": "a calculated one from the Alexandria database"}, "ground_state": {"method": "r²SCAN", "program": "dft", "energy_above_hull_meV_per_atom": 38, "band_gap_eV": 0.0, "magnetic_order": "none"}, "notes_on_the_results": {"notes": ["The valence and conduction bands overlap, by at least 0.28 eV.", "The remaining notes are on the crystal's structure and ground state.", "Another structure of this formula, one from the Materials Project in space group Pbcn, lies 22 meV per atom below the crystal."]}, "run_times": {"this_property": ["HSE06 single point with band energies (12 atoms, 5×5×5 k-mesh, bands at 11 k-points): 2.8 min on 16 vCPUs (AMD EPYC)."]}}